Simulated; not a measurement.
{"formula": "TlCuPu2S4", "space_group": "Cmcm", "property": "refractive index and optical absorption", "method": {"name": "r²SCAN by independent particles, moved to HSE06's gap, without excitons, local fields, phonons or spin–orbit coupling", "program": "dft", "known_error": "We have no test on magnets, and in our tests on 54 other crystals with direct gaps over 1.2 eV, it missed the refractive index measured below the gap by 3% on average."}, "notes": ["Spin–orbit coupling, which is left out, splits a partly filled f shell, and may change the gap and this spectrum markedly.", "The onsets share the error of HSE06's gap. We have no test on such magnets, and in our tests on four magnetic dioxides of actinides HSE06 missed the measured gap by 0.3 eV on average.", "The remaining notes are on the crystal's structure and ground state.", "A partly filled 5f shell has several states in r²SCAN, and a calculation can end in one that is up to 0.1 eV per atom above the lowest, with another gap and another ranking of the magnetic orders.", "r²SCAN puts the filled 5f levels of plutonium too high and the empty ones too low, so the real gap may be much wider than r²SCAN's.", "r²SCAN can choose the wrong magnetic order, or give one to a crystal that really has none."], "caution": "Some of these results are doubtful; see the notes after them.", "values": {"refractive_index_at_long_wavelengths": 2.76, "electronic_permittivity": 7.6, "refractive_index_at_589_nm": 2.92, "refractive_index_at_589_nm_by_polarisation": {"along a": 3.11, "along b": 2.68, "along c": 2.96}, "birefringence_at_long_wavelengths": 0.159, "birefringence_at_589_nm": 0.435, "abbe_number": null, "onset_of_direct_absorption_at_1_per_μm_eV": 1.56, "onset_above_band_gap_eV": 0.01, "onset_of_direct_absorption_at_10_per_μm_eV": 1.7, "direct_absorption_at_589_nm_per_μm": 6.2, "efficiency_of_an_ideal_solar_cell_0.5_μm_thick_by_direct_absorption_percent": 30.7}, "structure": {"cell": {"a": 4.018, "b": 13.968, "c": 13.765}, "sites": [["Tl", "4c", 0, 0.1066, 0.25], ["Cu", "4c", 0, 0.8362, 0.25], ["Pu", "8f", 0, 0.3674, 0.0594], ["S", "4a", 0, 0, 0], ["S", "4c", 0, 0.4278, 0.25], ["S", "8f", 0, 0.2589, 0.6127]], "relaxed_in": "r²SCAN", "starting_structure": "a calculated one from the Alexandria database"}, "ground_state": {"method": "r²SCAN", "program": "dft", "energy_above_hull_meV_per_atom": 0, "magnetic_order": "antiferromagnetic"}, "notes_on_the_results": {"notes": ["Every transition is moved up by 1.07 eV, which makes the least direct gap 1.56 eV, as in HSE06. That is also its band gap, to within 0.02 eV.", "The transition across r²SCAN's least direct gap is weak: its Kane energy 2|p|²/m is 0.03 eV, as a mean over polarisations (0.00 along a, 0.00 along b and 0.08 along c). The first transition at that point whose mean Kane energy is 1 eV or more lies 2.50 eV higher.", "Some polarisation reaches 1 per μm at 1.56 eV, and at 1.66 eV all of them do, a spread of 0.09 eV. By axis, it is first reached at 1.66 eV along a, 1.56 eV along b and 1.56 eV along c.", "Up to 9 eV, the mean ε₂, smoothed by 0.1 eV, has peaks of 3.7 at 1.8 eV, 3.2 at 2.3 eV and 8.9 at 6.4 eV.", "Light of 589 nm lies above the direct gap, so the index there is the real part of a complex one, which we haven't tested and which can change fast with the wavelength. The mean index rises by 0.0018 from 656 to 486 nm, for an Abbe number of 1094.2, which doesn't count, since the crystal absorbs at or near those wavelengths.", "Sunlight (AM1.5G) offers 27.1 mA/cm² above the band gap of 1.55 eV, of which a film 500 nm thick on a mirror, with no reflection at its front, absorbs 26.6. With only the radiative loss of a perfect absorber with that gap, a film's efficiency would be 30.7%. That is as uncertain as the absorption near the edge.", "The shift exceeds the gap that it corrects, so the strength of the absorption near the edge is uncertain. Where that absorption is strong, the index is uncertain too, even at long wavelengths. In a magnet one shift for all transitions is crude, and those within an ion's own shell, which colour many such crystals, are missing. With Tl and Pu, spin–orbit coupling could lower the edge by anything from almost nothing to about 1.2 eV, and no value from this spectrum is corrected for that. If p, d or f levels of Tl and Pu form a band edge, spin–orbit coupling mixes them, which can brighten a weak or forbidden transition, though not one that parity forbids, and can shrink the spread between polarisations. r²SCAN misplaces the f levels of Pu, so the transitions from or to them are unreliable.", "The remaining notes are on the crystal's structure and ground state.", "The ground state's moments on plutonium are the spins alone, without the orbital moments that spin–orbit coupling brings. The real moments on plutonium, and their order, may be quite different, or they may vanish.", "The ground state's band edges weren't searched for again with spin–orbit coupling, so its gap with that may be too wide."]}, "run_times": {"this_property": ["HSE06 single point with band energies, 2 runs (32 atoms, 12 k-points, bands at 6 k-points, spin-polarised): 32 to 39 min each on 32 vCPUs.", "PBEsol+U single point, 2 runs (32 atoms, 4 k-points, spin-polarised): 34 to 64 s each on 4 vCPUs (AMD EPYC).", "PBEsol+U search for the lowest filling of the orbitals (32 atoms, 4 k-points, spin-polarised, light settings): 6.7 min on 4 vCPUs (AMD EPYC).", "r²SCAN single point with independent-particle optics, 2 runs (32 atoms, 120 k-points, spin-polarised): 4.5 min (1 k-point for the optics, 136 empty bands) and 56 min (237 empty bands, k·p interpolation between the k-points) on 16 vCPUs (AMD EPYC).", "Together these used 55 vCPU-hours."]}}